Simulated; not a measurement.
{"formula": "NiRuIr4", "space_group": "Pmmm", "property": "orbital make-up of the electronic states", "method": {"name": "r²SCAN, with Löwdin's projections of the states", "program": "our DFT code", "known_error": "In our tests on 61 crystals, our DFT code and VASP agreed within 0.05 eV on a centre and 1 point on a share nine times in ten, but another choice of orbitals often changes a share by 10 to 60% of itself, and typically moves a centre by 0.1 eV, or by 0.3 for an early metal's d and 0.7 for a metal's p."}, "notes": ["Our DFT code projects the states on free atoms' orbitals, made orthogonal by Löwdin's method, and our own script averages over energy, so counts and shares are approximate.", "A shell's centre is the mean energy of the middle 80% of its filled states, over all its element's atoms, and its marks are the means around their 10% and 90% points. Its count includes its share of the bonds, so a formally empty shell has one too.", "Energies are from the Fermi level, and states are counted down to −12 eV. A shell may have gaps between its marks, so its centre is a mean and needn't be a level. Weight in a distant band can pull a mark far out, and the centre too.", "Densities of states are of both spins, and are converged to about 5%, except beside narrow peaks and in dips. Those at the Fermi level are averaged over about 0.1 eV, so beside a steep edge they take in its tail.", "The rest of the states lies in shells that aren't named, such as most elements' outer s, or in no orbital, as between the atoms. Most metals' empty p shells aren't projected on, so their neighbours' counts and shares take in part of that weight.", "These states are calculated without spin–orbit coupling, which would split Ir 5d."], "caution": "The crystal's structure or ground state is in some doubt; see the notes after the results.", "values": {"filled_shells": {"Ni 3d": {"electrons_per_atom": 8.8, "centre_eV": -2.02, "lower_mark_eV": -4.3, "upper_mark_eV": -0.6}, "Ru 4d": {"electrons_per_atom": 7.2, "centre_eV": -3.26, "lower_mark_eV": -6.6, "upper_mark_eV": -0.6}, "Ir 5d": {"electrons_per_atom": 7.8, "centre_eV": -3.97, "lower_mark_eV": -6.7, "upper_mark_eV": -1.0}}, "states_at_the_fermi_level_per_eV_per_atom": 0.98, "mean_states_per_eV_per_atom_in_ranges_from_the_fermi_level": {"−1.5 to 0 eV": 1.14, "−0.3 to 0 eV": 0.98, "0 to 0.3 eV": 1.03, "0 to 1.5 eV": 1.02}, "shares_at_the_fermi_level_percent": {"Ir 5d": 60, "Ni 3d": 18, "Ru 4d": 17, "the rest": 5}, "states_at_the_fermi_level_per_eV_per_atom_of_its_element": {"Ni 3d": 1.07, "Ru 4d": 0.97, "Ir 5d": 0.89}}, "structure": {"cell": {"a": 2.696, "b": 3.78, "c": 7.973}, "sites": [["Ni", "1a", 0, 0, 0], ["Ru", "1h", 0.5, 0.5, 0.5], ["Ir", "2q", 0, 0, 0.3305], ["Ir", "2t", 0.5, 0.5, 0.1614]], "relaxed_in": "r²SCAN", "starting_structure": "a calculated one from the Alexandria database"}, "ground_state": {"method": "r²SCAN", "program": "our DFT code", "energy_above_hull_meV_per_atom": 39, "magnetic_order": "antiferromagnetic", "kind_of_order_is_decided_in_this_method": false}, "notes_on_the_results": {"notes": ["Within 1.5 eV of the Fermi level the density of states, per eV and atom and averaged over about 0.1 eV, is highest (1.42) at the lower end of that range. Within 1.5 eV of the Fermi level it is lowest (0.72) at the upper end of that range.", "The remaining notes are on the crystal's structure and ground state.", "The magnetic order is undecided, since the lowest states are too close to rank with confidence. Only some starts reach its moments, and DFT often gives such a metal moments that the real one lacks, so this one's may not be real.", "The moments vanish in a run with spin–orbit coupling, so the magnetic order that is given may exist only without it."]}, "run_times": {"this_property": ["Our DFT code, r²SCAN single point with density of states (12 atoms, 9×9×9 k-mesh, 16×16×16 k-mesh for the density of states, spin-polarised): 96 s on 16 vCPUs (AMD EPYC)."]}}